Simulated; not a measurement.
{"formula": "DyPtSb", "space_group": "F-43m", "property": "point defect", "of": {"defect": "Te on Sb's site"}, "method": {"name": "DD-RSH-CAM supercell at one k-point, with the atoms held where r²SCAN left them after a search in PBEsol, and corrected for its size", "program": "VASP 6.6.1, with our DFT code for the band gap and the permittivities, and pydefect 0.10.1 for the correction", "known_error": "Seventeen donors' levels were 0.19 eV from measured ones on average, but the six deeper than 0.1 eV were 0.4 off and the worst 1.7."}, "notes": ["Only the nearest neighbours are listed, so longer bonds may be left out.", "A shallow level's depth isn't the hybrid's own, since the model takes its mass and permittivity from the study in r²SCAN.", "The remaining notes are on the crystal's structure and ground state.", "Dy is calculated as trivalent, with its 4f electrons held in the core, so their moment and levels are left out. Its PAW file is pslibrary's, regenerated with an added f projector that was set by agreement with VASP.", "The ground state's band edges weren't searched for again with spin–orbit coupling, so its gap with that may be too wide. The ground state's two gaps alone don't show whether spin–orbit coupling has inverted the bands.", "With spin–orbit coupling a gap in r²SCAN is usually too narrow, unless the bands are inverted, so it needn't be nearer the real one than the gap without.", "The ground state's values with spin–orbit coupling are our DFT code's without it, plus the changes that VASP finds in r²SCAN, since our DFT code can't add it with our PAW files that hold 4f electrons in the core."], "caution": "Some of these results are doubtful; see the notes after them.", "values": {"host_band_gap_eV": 0.68, "stable_charges": [1, 0], "transition_levels": [{"charges": "+1/0", "above_valence_band_eV": 0.68, "below_conduction_band_eV": 0.0, "kind": "shallow donor"}]}, "structure": {"cell": {"a": 6.568}, "sites": [["Dy", "4a", 0, 0, 0], ["Pt", "4c", 0.25, 0.25, 0.25], ["Sb", "4b", 0.5, 0.5, 0.5]], "relaxed_in": "r²SCAN", "starting_structure": "a calculated one from the Materials Project"}, "ground_state": {"method": "r²SCAN", "program": "our DFT code", "energy_above_hull_meV_per_atom": 0, "magnetic_order_without_4f_moments": "none"}, "notes_on_the_results": {"notes": ["Charges from +1 to −1 were calculated, in a supercell of 48 atoms whose images lie 11.4 Å apart. There, at one mean-value k-point, away from Γ, VASP relaxed ten defect structures with PBEsol, and then, with r²SCAN, the best at each charge that the defect held. A relaxation stops, often at its first step in the second functional, once it is predicted to gain under 4 meV more in the first or 8 meV in the second, and that gain is counted. One that runs out of steps may have up to 50 meV left. The size correction (after Kumagai and Oba) uses a static permittivity of 19.4. Across a direct gap of only 0.44 eV that permittivity may be too large, and so the correction too small.", "VASP then ran DD-RSH-CAM on two of the defect's structures and on the perfect cell, with the atoms held. Those are the states that were stable in r²SCAN or might become so, and the hybrid hasn't tested any other charge. The valence-band top is the perfect cell's highest level, moved by r²SCAN's step from its k-point to the true top, and the gap of 0.7 eV is DD-RSH-CAM's by our DFT code. These values leave out spin–orbit coupling, which narrows the ground state's gap by 0.24 eV. The 4f electrons of Dy are held in the core, so any band edge, level or trapping that they would bring is left out. DD-RSH-CAM's share of exact exchange falls from 100% at short range to 6% at long range, which is the inverse of the crystal's electronic permittivity, and is half way between at 0.4 Å. Where a band edge is made of d levels whose shell isn't full, DD-RSH-CAM's gap can be far too wide: by 1 to 3 eV in the monoxides from MnO to NiO (Liu et al., 2020, J. Phys.: Condens. Matter 32, 015502). In our tests it is 0.7 eV too wide in TiO₂, whose shell is empty, and in LiCoO₂, whose cobalt has no moment, it is 6.5 eV where HSE06 gives 4.2.", "As the Fermi level rises through the gap, the defect's charge goes from +1 to 0. (+1/0) is shallow: no deeper state of its electron was found, and a hydrogen-like model with a calculated band mass of 0.096 free-electron masses binds it by under 0.01 eV. No negative state was found to be stable in the gap.", "Counting from the valence-band top, the study from r²SCAN's energies, in HSE06's gap of 0.8 eV, has (+1/0) shallow, under 0.01 eV from the conduction-band bottom by a hydrogen-like model.", "At a charge of +1, it has 4 Pt at 2.89 Å and 6 Dy at 3.30 Å, where Sb had 4 Pt at 2.84 Å and 6 Dy at 3.28 Å.", "In DD-RSH-CAM some of the charge is in a band at a charge of 0, so that state is left out.", "This method can miss carriers that trap themselves on low-spin Co in its oxides, so it may miss one on Pt here, and a shallow level may in truth be deep. At a charge of −1 the extra electrons spread widely from each of the search's usual starting structures that settled in PBEsol, whose conduction band lies too low. So four distorted starting structures were relaxed again at a k-point where that band lies 0.45 eV higher. None gave a settled structure with those electrons localised in the gap. A DX centre isn't ruled out.", "These further numbers aren't settled. A state at a charge of 0 isn't counted, since some of the charge is in a band. If it is counted, then by DD-RSH-CAM's own states, at +1 and 0, (+1/0) lies 0.16 eV below the conduction-band bottom. The energy of so spread an electron depends on the cell. At its one k-point, the perfect crystal's lowest empty level lies 0.09 eV above the conduction-band bottom, and the electron gains up to 0.10 eV by exchange with itself.", "The remaining notes are on the crystal's structure and ground state.", "Without spin–orbit coupling, a narrow gap in r²SCAN of a compound of Sb, Te, Hg or Tl can be too wide as well as too narrow."]}, "run_times": {"this_property": ["Our DFT code, r²SCAN DFPT permittivity and Born charges with their ground state (3 atoms, 8×8×8 k-mesh, 10×10×10 non-uniform k-mesh for the field's response in a reduced basis): 86 s on 4 vCPUs (AMD EPYC).", "Our DFT code, RPA@r²SCAN dielectric matrix at one q-point with its ground state (3 atoms, 2×2×2 k-mesh, 636 empty bands, 150 eV screening cutoff): 8 s on 4 vCPUs (Intel Xeon).", "Our DFT code, DD-RSH-CAM single point (3 atoms, 6×6×6 k-mesh): 9 s on 16 vCPUs (AMD EPYC).", "Our DFT code, r²SCAN single point (3 atoms, 5×5×5 k-mesh): 4 s on 4 vCPUs (AMD EPYC).", "Our DFT code, HSE06 single point (3 atoms, 6×6×6 k-mesh): 10 s on 16 vCPUs (AMD EPYC).", "Our DFT code, r²SCAN single point with band energies (3 atoms, 7×7×7 k-mesh, bands at 4 k-points): 5 s on 4 vCPUs (AMD EPYC).", "Our DFT code, r²SCAN DFPT Γ-point phonons, permittivity and Born charges with their ground state (3 atoms, 8×8×8 k-mesh, 10×10×10 non-uniform k-mesh for the field's response in a reduced basis): 2.3 min on 4 vCPUs (AMD EPYC).", "pydefect, finite-size charge corrections, 10 runs: 2 to 3 s each on 4 vCPUs (AMD EPYC), summing to 22 s.", "Its runs, timed or not, include those on the perfect crystal, and the semilocal search for the defect's structures."]}}